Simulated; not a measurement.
{"formula": "Sr2ZrNbO6", "space_group": "Fm-3m", "property": "electric field gradients and quadrupole couplings", "method": {"name": "r²SCAN", "program": "dft", "known_error": "In our tests on 74 crystals, 83 quadrupole couplings of various elements lay typically 10% from the measured ones, and within 25% four times in five, though small ones can be far off."}, "notes": ["The gradients are for atoms at rest. Vzz is the tensor's principal value of largest size. A coupling is the size of eQVzz/h, for the isotope's tabulated quadrupole moment Q (Stone, IAEA, INDC(NDS)-0833, 2021)."], "values": {"sites": {"Sr": {"Vzz_1e21_V_per_m2": 0.0}, "Zr": {"Vzz_1e21_V_per_m2": 0.0}, "Nb": {"Vzz_1e21_V_per_m2": 0.0}, "O": {"Vzz_1e21_V_per_m2": -1.43, "asymmetry": 0.0, "Vzz_axis": "along ⟨100⟩ (along its bonds to Nb and Zr)", "isotope": "17O", "quadrupole_coupling_size_MHz": 0.886, "highest_NQR_line_MHz": 0.266}}}, "structure": {"cell": {"a": 8.183}, "sites": [["Sr", "8c", 0.25, 0.25, 0.25], ["Zr", "4a", 0, 0, 0], ["Nb", "4b", 0.5, 0.5, 0.5], ["O", "24e", 0.2545, 0, 0]], "relaxed_in": "r²SCAN", "starting_structure": "a calculated one from the Alexandria database"}, "ground_state": {"method": "r²SCAN", "program": "dft", "energy_above_hull_meV_per_atom": 49, "magnetic_order": "none"}, "notes_on_the_results": {"notes": ["Among the atoms of O, Vzz lies along 3 different directions.", "By Löwdin's projections, O's p orbital along the axis of Vzz holds 1.65 electrons, and the two across it 1.67 each on average. These counts move charge from anions to cations, so they compare only between sites with like neighbours, and to about 0.03 electron. In our tests an imbalance of under 0.2 electron followed the gradient poorly."]}, "run_times": {"this_property": ["r²SCAN single point with electric field gradients, 2 runs (10 atoms): 12 s (11×11×11 k-mesh) and 17 s (14×14×14 k-mesh) on 4 vCPUs (AMD EPYC).", "r²SCAN single point (10 atoms, 9×9×9 k-mesh): 8 s on 4 vCPUs (AMD EPYC).", "Together these used 2.5 vCPU-minutes."]}}